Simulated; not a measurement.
{"formula": "CsVOBr4", "space_group": "C2", "property": "spin–orbit splittings at the band edges", "method": {"name": "r²SCAN with spin–orbit coupling", "program": "dft", "known_error": "In our tests on 11 semiconductors with no atom heavier than tellurium, r²SCAN's split-off energies were typically 5% under the measured ones (in Carrier and Wei, arXiv:cond-mat/0403409), while its gaps are usually too narrow, and its spin splittings have had only one test against measurement (Sakano et al., arXiv:1205.3005)."}, "notes": ["The bands, and so the gap, were made self-consistent with spin–orbit coupling, with no atom moved.", "Coordinates of k are in the reciprocal axes of the conventional cell."], "caution": "The crystal's structure or ground state is in some doubt; see the notes after the results.", "values": {"r²SCAN_gap_without_the_coupling_eV": 0.93, "r²SCAN_gap_with_the_coupling_eV": 0.91, "valence_top_at": "near k = (0.75, 0, 0)", "conduction_bottom_at": "Γ", "valence_spin_splitting_meV": 3, "conduction_spin_splitting_meV": 0, "conduction_spin_splitting_coefficient_α_eV_Å": "under 0.05"}, "structure": {"cell": {"a": 11.735, "b": 5.158, "c": 7.332, "beta": 109.31}, "sites": [["Cs", "2a", 0, 0, 0], ["V", "2b", 0, 0.3979, 0.5], ["O", "2b", 0, 0.0946, 0.5], ["Br", "4c", 0.1477, 0.5077, 0.3502], ["Br", "4c", 0.1558, 0.5015, 0.8102]], "relaxed_in": "r²SCAN+rVV10", "starting_structure": "a calculated one from the Open Quantum Materials Database"}, "ground_state": {"method": "r²SCAN+rVV10", "program": "dft", "energy_above_hull_meV_per_atom": 30, "magnetic_order": "none"}, "notes_on_the_results": {"notes": ["Without the coupling, neither edge is a threefold level that lies clear of the other bands, so no split-off energy is given.", "Spins at the valence edge: the band's two branches lie 3.2 meV apart. The edge lies 0.142 Å⁻¹ from the zone-boundary point k = (1, 0, 0), where time reversal makes them meet, and 6.5 meV higher than the band there. That is more than the splitting, so the edge has been moved by something else, and no linear coefficient describes it.", "Spins at the conduction edge: the band's two branches lie within 1 meV of each other. Near Γ they have no splitting that is linear in k, or one with a coefficient under 0.05 eV Å. The fit gives about 0.010, which is too small to be resolved here.", "The remaining notes are on the crystal's structure and ground state.", "At its size, the gap in r²SCAN+rVV10 is typically 20 to 40% too narrow, by our tests, and can be under half the real one."]}, "run_times": {"this_property": ["r²SCAN single point, 2 runs (7 atoms): 6 s (48 k-points) and 12 s (200 k-points) on 4 vCPUs (Intel Xeon).", "r²SCAN single point with band energies (7 atoms, 120 k-points, bands at 165 k-points): 17 s on 16 vCPUs (Intel Xeon).", "r²SCAN single point with band energies (7 atoms, 120 k-points, bands at 39 k-points): 36 s on 4 vCPUs (Intel Xeon).", "r²SCAN+SOC single point with band energies (7 atoms, 72 k-points, with a search for the band edges over many further k-points): 27 s on 16 vCPUs (Intel Xeon).", "Together these used 15 vCPU-minutes."]}}